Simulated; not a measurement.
{"what": "The passage of one Li atom through monolayer 1H-MoS₂ with no defect, at 6% biaxial tension.", "series": ["Metals through monolayer 1H-MoS₂ with no defect, at 6% biaxial tension (the metal changes)", "Li through monolayer 1H-MoS₂ with no defect, under biaxial tension (the strain changes)"], "method": "Plane-wave PAW DFT in our DFT code, with a smooth cutoff about 450 eV, Gaussian smearing of 0.01 eV, a dipole correction and a search for lower electronic states at each minimum and top. Structures, and every value that names no other method, are from r²SCAN+rVV10 on Γ alone, at its own lattice constant. The values of HSE06+rVV10, rev-vdW-DF2, RPBE are single points at those structures, and not their own minima or saddles. HSE06's rVV10 has our DFT code's own fitted damping. RPBE has no dispersion. Each value under energies includes the change that r²SCAN+rVV10 gave on a Γ-centred 3×3 k-mesh. The periodic cell is neutral, with one guest, and the sheet free-standing, with no substrate, metal film or field. Energies are static, with no zero-point or thermal terms, and with collinear spin and no spin–orbit coupling.", "search": "The learned potential PET-MAD-S 1.6 proposed the structures: it dropped the atom on up to ten spots of each face (or of one, where they're alike) and put it at 16 random places in the sheet, all within 2.5 Å of the cell's middle, and relaxed 6 ways through, of which 2 had their minima relaxed in DFT. The minima and tops given here were then relaxed in r²SCAN+rVV10, with every atom free and the cell fixed, the tops by a climbing elastic band. The atom was also dropped on any of the usual sites that those lacked in r²SCAN+rVV10 itself. The path is the lowest over all those hops, which may be joined through copies by symmetry. Hops that looked far lower than the highest weren't climbed. No path was tried on which the atom stays behind in place of one of the sheet's, so a lower route may exist. The landings and the path were chosen on the coarser k-mesh. In choosing the deepest minimum, one more within 0.15 eV of the lowest was also compared on the finer one.", "lab_check": "The barriers are unchecked, as we found no measured one for a metal's passage through a known opening. Against related measurements, mostly on supported sheets or bulk crystals, r²SCAN+rVV10 missed two of our marks. Taking a top under the free atom's energy plus 0.3 eV as passable, it gave 4 of 5 reported outcomes (3 of them inferred with DFT's help), but not the only one that was blocked, Au at bilayer silica. For K on graphene it gave a binding 46% (0.46 eV) stronger, and a height just over 7% lower, than those on graphite, against marks of 25% and 7%. It met our marks on 6 bond lengths in graphene's holes (1.2% off on average; 4 are EXAFS fits of N-doped carbon powders) and on adatoms' sites and magnetism (5 of 6 right, but not Co's site).", "known_errors": "The search can miss a lower path or minimum. A second one, with other random starts and twice the effort, moved 5 of 58 random cases' barriers by over 0.1 eV: one down by 0.4 eV (53%), and four up by 8 to 14%. Another learned potential led DFT to a barrier over 0.1 eV lower in 2 of 27 (by 4 to 5%), and to such a deeper minimum in 1 of 28 (by 7% of its binding). Cells about twice as large moved 10 barriers by 0.05 eV on average (1.5% of their mean, but 45% of the smallest), and their binding energies by up to 7%, though the cases that depend most on the k-mesh weren't among them. In 4 cases VASP, on the same structures, differed by up to 0.02 eV in the barrier (at most 8%) and up to 0.13 eV in the binding energy (29% of that one).", "definitions": "A minimum counts if the guest has pulled none of the sheet's atoms from its place, or else only where no other was found. A landing is the lowest such one that an atom dropped from that side relaxed into, which can lie within the sheet, or at which the proposed paths stopped at over 2.1 Å from the middle on that side, if the way from there has the same top. A barrier is the path's top over that landing, so it leaves out the energy to get away again afterwards. The binding energy is the free atom's and the empty sheet's, less that of the deepest minimum that counts, which needn't lie on the path. A height is over the sheet's middle plane, as that lies about the atom. The solid metal is bcc Li.", "empty_sheet": {"cell": "Mo27S54", "unstrained_lattice_constant_A": 3.172, "faces_are_alike": true, "widest_straight_channel_radius_to_the_nuclei_A": 1.94, "cell_moment_muB": {"r²SCAN+rVV10": 0.0, "HSE06+rVV10": 0.0, "rev-vdW-DF2": 0.0, "RPBE": 0.0}, "highest_filled_and_lowest_empty_level_from_the_upper_vacuum_eV": {"r²SCAN+rVV10": [-5.82, -5.29], "HSE06+rVV10": [-6.12, -5.25]}}, "free_atom_moment_muB": {"r²SCAN+rVV10": 1.0, "HSE06+rVV10": 1.0, "rev-vdW-DF2": 1.0, "RPBE": 1.0}, "outcome": "In r²SCAN+rVV10 the cell's moment is 1 μB at the upper landing and 3 at the top, so the barrier assumes that the spin changes freely on the way.", "energies": {"barrier_from_above_eV": {"r²SCAN+rVV10": 3.0, "HSE06+rVV10": 2.67, "rev-vdW-DF2": 3.2, "RPBE": 3.1}, "binding_energy_eV": {"r²SCAN+rVV10": 2.81, "HSE06+rVV10": 2.99, "rev-vdW-DF2": 2.55, "RPBE": 2.24}, "top_over_the_free_atom_eV": {"r²SCAN+rVV10": 0.19, "HSE06+rVV10": -0.32, "rev-vdW-DF2": 0.65, "RPBE": 0.86}, "deepest_minimum_over_the_solid_metal_eV": {"r²SCAN+rVV10": -1.18}, "top_over_the_solid_metal_eV": {"r²SCAN+rVV10": 1.81}}, "agreement": {"barrier_from_above": "The 4 functionals span 0.53 eV (18% of r²SCAN+rVV10's value), and agree on the sign.", "binding_energy": "The 4 functionals span 0.75 eV (27% of r²SCAN+rVV10's value), and agree on the sign.", "top_over_the_free_atom": "The 4 functionals span 1.18 eV (621% of r²SCAN+rVV10's value), and differ in sign."}, "rates": {"about": "log₁₀ of the passages a second of an atom at the upper landing, by Arrhenius's law with an assumed, and not calculated, attempt frequency of 10¹³ per second. It leaves out getting away on the far side, and the atom's leaving by easier ways.", "at_100_C": {"r²SCAN+rVV10": -27.5, "HSE06+rVV10": -23.1, "rev-vdW-DF2": -30.2, "RPBE": -28.9, "spread_in_decades": 7.2}, "at_400_C": {"r²SCAN+rVV10": -9.5, "HSE06+rVV10": -7.0, "rev-vdW-DF2": -11.0, "RPBE": -10.2, "spread_in_decades": 4.0}}, "landing_from_above": {"height_A": 2.94, "nearest_neighbours_A": {"S": [2.43, 2.43, 2.43], "Mo": [2.94]}, "guest_hirshfeld_moment_muB": 0.0, "guest_bader_charge_e": 0.91, "largest_move_of_a_sheet_atom_A": 0.02, "cell_moment_muB": {"r²SCAN+rVV10": 1.0, "HSE06+rVV10": 1.0, "rev-vdW-DF2": 1.0, "RPBE": 1.0}, "about_the_moments": "On the finer k-mesh r²SCAN+rVV10 gives the cell 0.56 μB, so these moments, and the splitting of any levels, come partly from the coarser one.", "highest_filled_and_lowest_empty_level_from_the_upper_vacuum_eV": {"r²SCAN+rVV10": [-5.01, -4.87], "HSE06+rVV10": [-5.28, -4.83]}}, "top_of_the_path": {"height_A": 0.0, "nearest_neighbours_A": {"Mo": [2.29, 2.29, 2.29], "S": [2.42, 2.42, 2.43, 2.43, 2.43, 2.43]}, "guest_hirshfeld_moment_muB": 0.07, "guest_bader_charge_e": 0.82, "largest_move_of_a_sheet_atom_A": 0.35, "cell_moment_muB": {"r²SCAN+rVV10": 3.0, "HSE06+rVV10": 3.0, "rev-vdW-DF2": 3.0, "RPBE": 3.0}, "highest_filled_and_lowest_empty_level_from_the_upper_vacuum_eV": {"r²SCAN+rVV10": [-5.88, -5.3], "HSE06+rVV10": [-6.19, -5.23]}, "energy_of_bending_the_sheet_alone_eV": 2.06}, "path": {"about": "From above to below, in r²SCAN+rVV10, without the finer mesh. Energies count from the landing from above, and the images' include the smearing's entropy.", "steps": [{"minimum_eV": 0.0, "height_A": 2.94, "nearest_neighbours_A": {"S": [2.43, 2.43, 2.43], "Mo": [2.94]}}, {"hop": "not climbed, as it looked far lower than the highest"}, {"minimum_eV": 0.1, "height_A": 2.92, "nearest_neighbours_A": {"S": [2.42, 2.42, 2.42]}}, {"hop": "climbed", "top_eV": 3.09, "images_height_A": [2.92, 2.23, 1.52, 0.79, 0.0, -0.77, -1.49, -2.22, -2.91], "images_eV": [0.1, 0.53, 1.79, 2.92, 3.12, 2.93, 1.84, 0.55, 0.1], "images_cell_moment_muB": [1.0, 1.0, 1.0, 1.0, 1.0, 1.0, 1.0, 1.0, 1.0]}, {"minimum_eV": 0.1, "height_A": -2.91, "nearest_neighbours_A": {"S": [2.42, 2.42, 2.42]}}, {"hop": "not climbed, as it looked far lower than the highest"}, {"minimum_eV": 0.0, "height_A": -2.94, "nearest_neighbours_A": {"S": [2.43, 2.43, 2.43], "Mo": [2.94]}}], "higher_paths_tops_eV": [3.3]}, "structures": {"about": "Cartesian positions in Å, from r²SCAN+rVV10, of the guest and of 24 of the sheet's atoms about its way.", "cell": [[15.132, 8.737, 0.0], [-15.132, 8.737, 0.0], [0.0, 0.0, 17.0]], "empty": ["Mo 3.36 1.94 0.00", "Mo 0.00 1.94 0.00", "S 1.68 0.97 1.50", "S 1.68 0.97 -1.50", "S 0.00 3.88 1.50", "S 0.00 3.88 -1.50", "Mo -3.36 -3.88 0.00", "S -1.68 -4.85 1.50", "S -1.68 -4.85 -1.50", "Mo 0.00 -3.88 0.00", "S 1.68 -4.85 1.50", "S 1.68 -4.85 -1.50", "Mo -1.68 -0.97 0.00", "S 0.00 -1.94 1.50", "S 0.00 -1.94 -1.50", "Mo 3.36 -3.88 0.00", "Mo 1.68 -0.97 0.00", "S 3.36 -1.94 1.50", "S 3.36 -1.94 -1.50", "S -3.36 -1.94 1.50", "S -3.36 -1.94 -1.50", "Mo -3.36 1.94 0.00", "S -1.68 0.97 1.50", "S -1.68 0.97 -1.50"], "landing_from_above": ["Li 1.68 -0.97 2.94", "Mo 3.38 1.95 0.01", "Mo -0.02 1.95 0.01", "S 1.68 0.99 1.50", "S 1.68 0.98 -1.48", "S -0.01 3.89 1.50", "S -0.01 3.88 -1.50", "Mo -3.36 -3.88 0.00", "S -1.68 -4.87 1.50", "S -1.68 -4.86 -1.50", "Mo 0.00 -3.91 0.01", "S 1.68 -4.87 1.50", "S 1.68 -4.87 -1.49", "Mo -1.70 -0.96 0.01", "S -0.01 -1.95 1.50", "S -0.01 -1.95 -1.48", "Mo 3.36 -3.90 0.01", "Mo 1.68 -0.97 -0.01", "S 3.38 -1.95 1.50", "S 3.37 -1.95 -1.48", "S -3.38 -1.94 1.50", "S -3.37 -1.94 -1.50", "Mo -3.38 1.95 0.00", "S -1.70 0.98 1.50", "S -1.69 0.98 -1.49"], "top_of_the_path": ["Li 0.00 -0.01 0.00", "Mo 3.39 1.95 0.00", "Mo 0.00 2.29 0.00", "S 1.69 0.97 1.45", "S 1.69 0.97 -1.45", "S 0.00 4.09 1.55", "S 0.00 4.09 -1.55", "Mo -3.44 -3.93 0.00", "S -1.70 -4.86 1.50", "S -1.70 -4.86 -1.50", "Mo 0.00 -3.91 0.00", "S 1.70 -4.86 1.50", "S 1.70 -4.86 -1.50", "Mo -1.99 -1.14 0.00", "S 0.00 -1.94 1.45", "S 0.00 -1.94 -1.45", "Mo 3.44 -3.93 0.00", "Mo 1.99 -1.14 0.00", "S 3.54 -2.04 1.55", "S 3.54 -2.04 -1.55", "S -3.54 -2.04 1.55", "S -3.54 -2.04 -1.55", "Mo -3.39 1.95 0.00", "S -1.69 0.97 1.45", "S -1.69 0.97 -1.45"]}, "run_times": ["relaxation with r²SCAN+rVV10 in our DFT code (3 atoms): 6 s on 8 vCPUs (AMD EPYC).", "starting structures, relaxed by the learned potential PET-MAD-S 1.6 (81 atoms): 42 s on 4 vCPUs (AMD EPYC).", "r²SCAN+rVV10 relaxations in our DFT code, with searches for lower electronic states, 7 runs (81 to 82 atoms): 99 to 479 s each on 16 vCPUs (AMD EPYC, Intel Xeon).", "a search for resting places and paths, by the learned potential PET-MAD-S 1.6 (82 atoms): 507 s on 8 vCPUs (Intel Xeon).", "r²SCAN+rVV10 climbing elastic band in our DFT code, with a search for lower electronic states at its top, 2 runs (82 atoms): 3,743 to 5,793 s each on 16 vCPUs (Intel Xeon).", "single points in our DFT code, with searches for lower electronic states, by r²SCAN+rVV10, rev-vdW-DF2, RPBE, 5 runs (1 to 82 atoms): 48 to 3,580 s each on 16 vCPUs (AMD EPYC, AMD EPYC 9755, Intel Xeon).", "HSE06+rVV10 single point in our DFT code, started from r²SCAN+rVV10's, with searches for lower electronic states, 2 runs (82 atoms): 58 to 65 s each on one H100.", "single points in our DFT code, with searches for lower electronic states, by r²SCAN+rVV10 (81 atoms): 673 s on 16 vCPUs (Intel Xeon).", "HSE06+rVV10 single point in our DFT code, started from r²SCAN+rVV10's, with searches for lower electronic states, 2 runs (1 to 81 atoms): 12 to 60 s each on one H200.", "r²SCAN+rVV10 relaxation of the solid metal in our DFT code (1 atoms): 15 s on 8 vCPUs (AMD EPYC)."]}